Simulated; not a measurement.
{"formula": "Ca5Pd2Ge", "space_group": "I4/mcm", "property": "magnetic moments under pressure", "method": {"name": "r²SCAN, from cells of slightly less and more volume with the shape and atoms relaxed, at 0 K", "program": "dft", "known_error": "In our tests of r²SCAN on three strongly magnetic metals, the net moment's fall with pressure was within 12% of the measured one in two of them, but three times too small in YFe₂, and in 29 crystals whose d ln m/d ln V was 1 or more, another meta-GGA found no magnetic order in half, and typically differed by a factor of two in the rest."}, "caution": "The crystal's structure or ground state is in some doubt; see the notes after the results.", "structure": {"cell": {"a": 7.719, "c": 14.225}, "sites": [["Ca", "4c", 0, 0, 0], ["Ca", "16l", 0.1724, 0.6724, 0.142], ["Pd", "8h", 0.3766, 0.8766, 0], ["Ge", "4a", 0, 0, 0.25]], "relaxed_in": "r²SCAN", "starting_structure": "a calculated one from the Alexandria database"}, "values": {"log_moment_slope_with_log_volume": -1.98, "hydrostatic_bulk_modulus_GPa": 40.9}, "ground_state": {"method": "r²SCAN", "program": "dft", "energy_above_hull_meV_per_atom": 29, "magnetic_order": "ferromagnetic", "kind_of_order_is_decided_in_this_method": false}, "notes_on_the_results": {"notes": ["With 2% less and more volume (steps of 0.02 in ln V), and the shape and atoms relaxed, in the same magnetic order, the pressure changes by +0.85 and −0.79 GPa, which is a bulk modulus of 40.9 GPa. Each 1% of volume changes a by 0.27% and c by 0.46%.", "The integral of the spin density's size, which is 0.08 μB per atom, changes by +3.81% when squeezed and by −4.10% when stretched, so d ln m/d ln V is −1.98. The net moment changes by +0.016 and −0.018 μB per formula unit.", "The remaining notes are on the crystal's structure and ground state.", "The magnetic order is undecided, since the lowest states are too close to rank with confidence. DFT often gives a metal weak moments that the real one lacks, so this one's may not be real."]}, "run_times": {"this_property": ["r²SCAN relaxation in a fixed cell, 5 runs (16 atoms, 245 k-points, spin-polarised): from 22 s (1 step) to 62 s (3 steps) on 16 vCPUs (AMD EPYC), summing to 3.3 min."]}}